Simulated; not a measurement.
{"guest": "Ir", "face": "NiSi(111)", "about": "Ir in place of Si, from the face inwards. That bears on whether it gathers at the face of a growing film of NiSi, or is buried in it. The face was cut from the crystal with a = 5.16, b = 3.36, c = 5.60 Å, with Ni and Si outermost.", "method": "Plane-wave PAW DFT in VASP 6.6.1, with its usual datasets at 450 eV. rev-vdW-DF2 made the structures, from the proposals of the learned potential PET-MAD. RPBE, BEEF-vdW and r²SCAN+rVV10 are single points on those, with all lengths scaled to each one's own lattice. The face is an ideal one, in a small cell with no other defect, and energies are electronic unless they say otherwise. The slab is Ni36Si40, 10.7 Å thick with its lowest 26 atoms held, in a cell of 0.77 nm² by 24.3 Å. Its k-mesh is 2×3 shifted for structures and 4×5 shifted for energies, which are extrapolated from a Gaussian smearing of 0.2 eV, and have a dipole correction. The slab's runs have no spin, and each state was tested for a magnet from one start in rev-vdW-DF2. As the clean slab relaxed, an atom moved by 0.33 Å from the ideal cut. Against rev-vdW-DF2's, lengths are +1.0% in RPBE, +0.5% in BEEF-vdW, -0.8% in r²SCAN+rVV10. The guest is counted from solid Ir, and the atom that it replaces from solid Si, which needn't be in equilibrium with this compound.", "search": "One Si atom was replaced in each of 4 of its planes. At each site, PET-MAD relaxed 32 starts up to 1.5 Å off the site, and DFT the lowest one or two that stayed within 2.4 Å of it and left the other atoms on theirs. Any structure in which whole planes of the film had slid was set aside, even if lower, since these values are for the unfaulted film. The guest may be lower between the atoms, on top of the face, or where a neighbour has filled the site, none of which is sought here, and nor is any barrier.", "known_errors": ["Our check against measurements, mostly quoted ones, had only lone atoms in pure metals, with no halogen and only two on a lattice site. It added the interstitials' zero-point energies. For the deepest H's energy against the enthalpy of solution in the bulk, in 14 cases (H), rev-vdW-DF2 was off by a mean 0.11 eV (24% of their mean size), and by 21% in the changes between them, which met our mark. The first figure is 42% in RPBE, 52% in BEEF-vdW and 23% in r²SCAN+rVV10. For the face's state against the deepest, beside the enthalpy of segregation, in 15 cases (C, S, Si and H), rev-vdW-DF2 was off by a mean 0.29 eV (23% of their mean size), and by 56% in the changes between them, which missed our mark. The first figure is 25% in RPBE, 25% in BEEF-vdW and 30% in r²SCAN+rVV10. Those on a lattice site were off by 0.70 eV (50%) and 0.75 eV (79%), against measurements that we had marked beforehand as weak.", "In random samples, the differences between a case's states and tops moved by a mean 0.01 eV (1% of their mean size) and at most 0.10 eV, in 174 cases, with two more k-points each way in rev-vdW-DF2. Lone atoms' formation energies then moved by a mean 0.01 eV (1% of their mean size) and at most 0.14 eV, in 171 cases. The Bader charges' grid wasn't tested.", "Our DFT code, a second code with its own datasets, differed on the energies between states and tops by a mean 0.02 eV (1% of their mean size) and at most 0.14 eV, in 122 cases, and in r²SCAN+rVV10 by a mean 0.02 eV (1% of their mean size) and at most 0.15 eV, in 122 cases. It didn't repeat the formation energies.", "On lattice sites, a larger slab moved those differences in rev-vdW-DF2 by a mean 0.11 eV (13% of their mean size) and at most 0.53 eV, in 18 cases, and the formation energies by a mean 0.09 eV (5% of their mean size) and at most 0.59 eV, in 20 cases.", "Between the atoms, a larger slab moved those differences in rev-vdW-DF2 by a mean 0.08 eV (4% of their mean size) and at most 0.37 eV, in 9 cases, and the formation energies by a mean 0.05 eV (4% of their mean size) and at most 0.20 eV, in 9 cases.", "With three times the starts, on the same potential, 1 of 119 states and 1 of 15 tops were new or over 0.05 eV lower."], "sites": [{"site_under_the_outermost_atoms_Å": 0.0, "the_guest_lies": "beside or over the vacancy, rather than in it", "formation_energy_eV": {"rev-vdW-DF2": 1.24, "RPBE": 0.88, "BEEF-vdW": 0.8, "r²SCAN+rVV10": 1.19, "range": "0.44 eV, 43% of their mean size", "signs": "agree"}, "energy_over_that_at_4.9_Å_eV": {"rev-vdW-DF2": -0.86, "RPBE": -1.03, "BEEF-vdW": -1.05, "r²SCAN+rVV10": -0.97, "range": "0.19 eV, 19% of their mean size", "signs": "agree"}, "in_rev-vdW-DF2": {"move_off_the_site_Å": 1.01, "height_over_the_clean_face's_outermost_atoms_Å": -0.68, "nearest_neighbours_Å": {"Si": [2.29, 2.42, 2.46, 2.52], "Ni": [2.56, 2.61, 2.64, 2.67]}, "bader_charge_e": -1.15, "largest_move_of_a_film_atom_Å": 1.5, "it_and_its_neighbours_Å": "Ir 0.00 0.00 -0.68; Si -0.90 -2.07 -0.27; Si -1.61 1.75 -0.22; Si -1.55 0.54 -2.50; Si 1.42 -0.80 -2.59; Ni 0.00 2.25 -1.90; Ni 1.37 -2.19 -0.26; Ni 2.31 1.04 -1.40; Ni -2.65 -0.35 -0.61"}}, {"site_under_the_outermost_atoms_Å": 0.3, "the_guest_lies": "beside or over the vacancy, rather than in it", "formation_energy_eV": {"rev-vdW-DF2": 1.36, "RPBE": 0.97, "BEEF-vdW": 1.02, "r²SCAN+rVV10": 1.31, "range": "0.39 eV, 33% of their mean size", "signs": "agree"}, "energy_over_that_at_4.9_Å_eV": {"rev-vdW-DF2": -0.74, "RPBE": -0.93, "BEEF-vdW": -0.82, "r²SCAN+rVV10": -0.86, "range": "0.19 eV, 23% of their mean size", "signs": "agree"}, "in_rev-vdW-DF2": {"move_off_the_site_Å": 1.6, "height_over_the_clean_face's_outermost_atoms_Å": -0.72, "nearest_neighbours_Å": {"Si": [2.24, 2.27, 2.44], "Ni": [2.4, 2.53, 2.69]}, "bader_charge_e": -1.37, "largest_move_of_a_film_atom_Å": 0.76, "it_and_its_neighbours_Å": "Ir 0.00 0.00 -0.72; Si -1.32 -1.68 -0.01; Si -1.56 1.58 -0.25; Ni 1.73 1.63 -0.41; Si -0.76 -0.96 -2.82; Ni 1.61 -0.20 -2.65; Ni -2.60 -0.08 -1.43"}}, {"site_under_the_outermost_atoms_Å": 2.5, "the_guest_lies": "beside or over the vacancy, rather than in it", "formation_energy_eV": {"rev-vdW-DF2": 1.58, "RPBE": 1.05, "BEEF-vdW": 1.07, "r²SCAN+rVV10": 1.43, "range": "0.53 eV, 41% of their mean size", "signs": "agree"}, "energy_over_that_at_4.9_Å_eV": {"rev-vdW-DF2": -0.52, "RPBE": -0.85, "BEEF-vdW": -0.77, "r²SCAN+rVV10": -0.74, "range": "0.33 eV, 46% of their mean size", "signs": "agree"}, "in_rev-vdW-DF2": {"move_off_the_site_Å": 1.3, "height_over_the_clean_face's_outermost_atoms_Å": -1.48, "nearest_neighbours_Å": {"Si": [2.36, 2.42, 2.44, 2.47], "Ni": [2.44, 2.55, 2.67, 2.72]}, "bader_charge_e": -1.1, "largest_move_of_a_film_atom_Å": 0.9, "it_and_its_neighbours_Å": "Ir 0.00 0.00 -1.48; Si 1.41 -1.76 -0.81; Si -2.03 0.53 -0.26; Ni 0.06 1.59 0.37; Si -1.19 -1.10 -3.30; Si 2.07 0.57 -0.27; Ni 1.13 -1.56 -3.15; Ni -2.16 0.98 -2.69; Ni -0.71 -2.62 -1.60"}}, {"site_under_the_outermost_atoms_Å": 4.9, "the_guest_lies": "in the site", "formation_energy_eV": {"rev-vdW-DF2": 2.1, "RPBE": 1.9, "BEEF-vdW": 1.84, "r²SCAN+rVV10": 2.17, "range": "0.33 eV, 16% of their mean size", "signs": "agree"}, "in_rev-vdW-DF2": {"move_off_the_site_Å": 0.48, "height_over_the_clean_face's_outermost_atoms_Å": -4.55, "nearest_neighbours_Å": {"Si": [2.47, 2.56, 2.6, 2.97], "Ni": [2.47, 2.5, 2.58, 2.64, 2.68, 2.73, 2.9]}, "bader_charge_e": -0.72, "largest_move_of_a_film_atom_Å": 0.58, "it_and_its_neighbours_Å": "Ir 0.00 0.00 -4.55; Si 0.88 -1.88 -3.21; Ni -2.35 0.04 -5.32; Ni 0.20 0.15 -2.07; Si -1.18 -1.98 -5.66; Ni 2.00 1.58 -4.17; Si -1.92 -0.69 -2.95; Ni -0.33 1.40 -6.77; Ni 1.94 0.06 -6.41; Ni 1.07 -2.32 -5.50; Ni -1.97 1.58 -3.13; Si 0.24 2.34 -2.75"}}], "doubts": ["Some of these results are doubtful; see the notes after them."], "notes_on_the_results": {"doubts": ["The state at 0.0 Å has one of the film's atoms 1.5 Å off its site, so its energy includes that rearrangement.", "The state at 2.5 Å has a whole plane of the film shifted sideways by 0.3 Å, so its energy may depend on the slab's size."]}, "run_times": ["rev-vdW-DF2 single points on a crystal at several volumes in VASP, 3 runs (1 to 8 atoms): 359 to 1,259 s each on 16 vCPUs (AMD EPYC).", "RPBE single points on a crystal at several volumes in VASP, 3 runs (1 to 8 atoms): 23 to 200 s each on 16 vCPUs (AMD EPYC).", "BEEF-vdW single points on a crystal at several volumes in VASP, 3 runs (1 to 8 atoms): 226 to 592 s each on 16 vCPUs (AMD EPYC, Intel Xeon).", "r²SCAN+rVV10 single points on a crystal at several volumes in VASP, 3 runs (1 to 8 atoms): 80 to 719 s each on 16 vCPUs (AMD EPYC).", "a search with the learned potential PET-MAD, 5 runs (76 atoms): 60 to 136 s each on 16 vCPUs (AMD EPYC).", "rev-vdW-DF2 relaxation of a slab in VASP, with the learned potential PET-MAD choosing the steps, 11 runs (76 atoms): 389 to 1,312 s each on 16 vCPUs (AMD EPYC, Intel Xeon).", "rev-vdW-DF2 single point on a slab in VASP, with Bader's charges by critic2, 6 runs (76 atoms): 476 to 939 s each on 16 vCPUs (AMD EPYC, Intel Xeon).", "RPBE, BEEF-vdW and r²SCAN+rVV10 single points on a slab in VASP, 5 runs (76 atoms): 2,377 to 3,671 s each on 16 vCPUs (AMD EPYC).", "rev-vdW-DF2 test for spin in VASP, 5 runs (76 atoms): 2,174 to 8,407 s each on 16 vCPUs (AMD EPYC, Intel Xeon)."]}